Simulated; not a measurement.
{"series": "added N, on bare W(110)", "what_changes": "the coverage", "about": "These values are gathered from the members' own records, and the series may have further members that aren't given here. A pair of members is compared in the methods that have both. The methods disagree on it if two put it in opposite orders, each by more than any stated margin, and it's otherwise too close to tell if one is within that margin. Signs are counted likewise. A percentage is null where the mean size is within the margin. Agreement between methods doesn't show that they're right.", "quantities": [{"quantity": "the mean energy of 1/2 N₂(g) → N(surface), in eV", "methods_and_checks": ["r²SCAN+rVV10, on the lowest structures that a search on learned potentials and DFT's relaxations found. A mean or a change counts from the starting surface. RPBE and rev-vdW-DF2 are single points on the r²SCAN+rVV10 structures and lattice, and of those only rev-vdW-DF2 has dispersion. The cell keeps the untreated lattice, so a modified layer can be strained. Energies have no zero-point, thermal or spin–orbit terms, and none is a barrier. Against measurements, r²SCAN+rVV10 overbound atoms on metals by a mean 12% of their bonds (28% for halogens), where RPBE erred by 5%, and its shifts of levels were off by 38%. Both missed our marks."], "members": [{"member": "1.2 per nm², or 1/12 for each (1×1) cell of the unreconstructed face", "note": "The added atoms lie on the surface, and break none of its back bonds.", "r²SCAN+rVV10": -2.16, "RPBE": -1.54, "rev-vdW-DF2": -1.95}, {"member": "3.5 per nm², or 1/4 for each (1×1) cell of the unreconstructed face", "note": "The added atoms lie on the surface, and break none of its back bonds.", "r²SCAN+rVV10": -2.27, "RPBE": -1.66, "rev-vdW-DF2": -2.07}, {"member": "4.7 per nm², or 1/3 for each (1×1) cell of the unreconstructed face", "note": "The added atoms lie on the surface, and break none of its back bonds.", "r²SCAN+rVV10": -2.18, "RPBE": -1.56, "rev-vdW-DF2": -1.98}, {"member": "7.1 per nm², or 1/2 for each (1×1) cell of the unreconstructed face", "note": "The added atoms lie on the surface, and break none of its back bonds.", "r²SCAN+rVV10": -2.02, "RPBE": -1.39, "rev-vdW-DF2": -1.85}, {"member": "10.6 per nm², or 3/4 for each (1×1) cell of the unreconstructed face", "note": "Back bonds broken in the cell: 7. Added atoms that lie beneath a neighbour: 3. Atoms other than H, N, O, S and halogens that lie over 1.2 Å from the starting places that they best match: 2 W (up to 4.5 Å; 1 lifted by over 1.5 Å, and at most 2.1). New bonds among the surface's own atoms: 2 W–W.", "r²SCAN+rVV10": -1.73, "RPBE": -1.18, "rev-vdW-DF2": -1.63}, {"member": "14.2 per nm², or 1 for each (1×1) cell of the unreconstructed face", "note": "Back bonds broken in the cell: 7. Added atoms that lie beneath a neighbour: 4. Atoms other than H, N, O, S and halogens that lie over 1.2 Å from the starting places that they best match: 2 W (up to 4.4 Å; 1 lifted by over 1.5 Å, and at most 2.2). New bonds among the surface's own atoms: 3 W–W.", "r²SCAN+rVV10": -1.51, "RPBE": -0.92, "rev-vdW-DF2": -1.42}], "agreement": {"margin": 0.03, "all methods": {"on_each_member's_sign": {"agree": 6, "disagree": 0}, "on_each_pair's_order": {"agree": 14, "disagree": 0, "too_close_to_tell": 1}}, "RPBE against r²SCAN+rVV10": {"on_each_member's_sign": {"agree": 6, "disagree": 0}, "on_each_pair's_order": {"agree": 14, "disagree": 0, "too_close_to_tell": 1}, "mean_difference": 0.603, "mean_absolute_difference_as_percent_of_the_mean_size": 30.5, "mean_absolute_difference_in_changes_between_members_as_percent_of_their_mean_size": 9.5}, "rev-vdW-DF2 against r²SCAN+rVV10": {"on_each_member's_sign": {"agree": 6, "disagree": 0}, "on_each_pair's_order": {"agree": 14, "disagree": 0, "too_close_to_tell": 1}, "mean_difference": 0.162, "mean_absolute_difference_as_percent_of_the_mean_size": 8.2, "mean_absolute_difference_in_changes_between_members_as_percent_of_their_mean_size": 17.6}}}, {"quantity": "the change of the work function, in eV", "methods_and_checks": [{"for": ["1.2 per nm², or 1/12 for each (1×1) cell of the unreconstructed face", "3.5 per nm², or 1/4 for each (1×1) cell of the unreconstructed face", "4.7 per nm², or 1/3 for each (1×1) cell of the unreconstructed face", "7.1 per nm², or 1/2 for each (1×1) cell of the unreconstructed face"], "about": "r²SCAN+rVV10, on the lowest structures that a search on learned potentials and DFT's relaxations found. A mean or a change counts from the starting surface. RPBE and rev-vdW-DF2 are single points on the r²SCAN+rVV10 structures and lattice, and of those only rev-vdW-DF2 has dispersion. The cell keeps the untreated lattice, so a modified layer can be strained. Energies have no zero-point, thermal or spin–orbit terms, and none is a barrier. Against measurements, r²SCAN+rVV10 overbound atoms on metals by a mean 12% of their bonds (28% for halogens), where RPBE erred by 5%, and its shifts of levels were off by 38%. Both missed our marks."}, {"for": ["10.6 per nm², or 3/4 for each (1×1) cell of the unreconstructed face", "14.2 per nm², or 1 for each (1×1) cell of the unreconstructed face"], "about": "r²SCAN+rVV10, on the lowest structures that a search on learned potentials and DFT's relaxations found. A mean or a change counts from the starting surface. RPBE and rev-vdW-DF2 are single points on the r²SCAN+rVV10 structures and lattice, and of those only rev-vdW-DF2 has dispersion. The cell keeps the untreated lattice, so a modified layer can be strained. Energies have no zero-point, thermal or spin–orbit terms, and none is a barrier. Against measurements, r²SCAN+rVV10 overbound atoms on metals by a mean 12% of their bonds (28% for halogens), where RPBE erred by 5%, and its shifts of levels were off by 38%. Both missed our marks. A rebuilt layer's shift of levels depends on the structure that its search ended in, which all the methods share. In 76 such layers a second search moved it by a mean 22% (0.24 eV) in r²SCAN+rVV10, and by up to 2 eV, with a change of sign. It moved 78 plain overlayers' shifts by a mean 4%, and seven of those by 0.05 to 0.5 eV."}], "members": [{"member": "1.2 per nm², or 1/12 for each (1×1) cell of the unreconstructed face", "r²SCAN+rVV10": 0.07, "RPBE": 0.08, "rev-vdW-DF2": 0.08}, {"member": "3.5 per nm², or 1/4 for each (1×1) cell of the unreconstructed face", "r²SCAN+rVV10": 0.19, "RPBE": 0.2, "rev-vdW-DF2": 0.23}, {"member": "4.7 per nm², or 1/3 for each (1×1) cell of the unreconstructed face", "r²SCAN+rVV10": 0.3, "RPBE": 0.31, "rev-vdW-DF2": 0.35}, {"member": "7.1 per nm², or 1/2 for each (1×1) cell of the unreconstructed face", "r²SCAN+rVV10": 0.43, "RPBE": 0.44, "rev-vdW-DF2": 0.48}, {"member": "10.6 per nm², or 3/4 for each (1×1) cell of the unreconstructed face", "r²SCAN+rVV10": -0.27, "RPBE": -0.19, "rev-vdW-DF2": -0.13}, {"member": "14.2 per nm², or 1 for each (1×1) cell of the unreconstructed face", "r²SCAN+rVV10": -0.08, "RPBE": -0.03, "rev-vdW-DF2": 0.04}], "agreement": {"margin": 0.03, "all methods": {"on_each_member's_sign": {"agree": 5, "disagree": 1}, "on_each_pair's_order": {"agree": 15, "disagree": 0}}, "RPBE against r²SCAN+rVV10": {"on_each_member's_sign": {"agree": 5, "disagree": 0, "too_close_to_tell": 1}, "on_each_pair's_order": {"agree": 15, "disagree": 0}, "mean_difference": 0.0283, "mean_absolute_difference_as_percent_of_the_mean_size": 12.7, "mean_absolute_difference_in_changes_between_members_as_percent_of_their_mean_size": 9.9}, "rev-vdW-DF2 against r²SCAN+rVV10": {"on_each_member's_sign": {"agree": 5, "disagree": 1}, "on_each_pair's_order": {"agree": 15, "disagree": 0}, "mean_difference": 0.0683, "mean_absolute_difference_as_percent_of_the_mean_size": 30.6, "mean_absolute_difference_in_changes_between_members_as_percent_of_their_mean_size": 18.7}}}, {"quantity": "the energy to take off W(g), in eV", "methods_and_checks": ["r²SCAN+rVV10. Each value is one local removal from the lowest structure that a search found, with ligands from within 5 Å. What stays behind was only relaxed, so a value is an upper bound, and can jump by several eV between members with the atom that was within reach and how well its hole heals. All the methods share those structures, so their agreement doesn't make such a jump a trend in etching. None has been checked against a measurement. RPBE and rev-vdW-DF2 are single points on the r²SCAN+rVV10 structures and lattice, and of those only rev-vdW-DF2 has dispersion. The cell keeps the untreated lattice, so a modified layer can be strained. Energies have no zero-point, thermal or spin–orbit terms, and none is a barrier."], "members": [{"member": "1.2 per nm², or 1/12 for each (1×1) cell of the unreconstructed face", "note": "Bonds cut: 6 W–W and 1 W–N.", "r²SCAN+rVV10": 9.62, "RPBE": 8.67, "rev-vdW-DF2": 9.82}, {"member": "3.5 per nm², or 1/4 for each (1×1) cell of the unreconstructed face", "note": "Bonds cut: 6 W–W and 1 W–N.", "r²SCAN+rVV10": 9.52, "RPBE": 8.58, "rev-vdW-DF2": 9.75}, {"member": "4.7 per nm², or 1/3 for each (1×1) cell of the unreconstructed face", "note": "Bonds cut: 6 W–W and 1 W–N.", "r²SCAN+rVV10": 9.56, "RPBE": 8.58, "rev-vdW-DF2": 9.78}, {"member": "7.1 per nm², or 1/2 for each (1×1) cell of the unreconstructed face", "note": "Bonds cut: 6 W–W and 2 W–N.", "r²SCAN+rVV10": 8.32, "RPBE": 7.42, "rev-vdW-DF2": 8.63}, {"member": "10.6 per nm², or 3/4 for each (1×1) cell of the unreconstructed face", "note": "Bonds cut: 6 W–W and 2 W–N.", "r²SCAN+rVV10": 9.17, "RPBE": 8.38, "rev-vdW-DF2": 9.49}, {"member": "14.2 per nm², or 1 for each (1×1) cell of the unreconstructed face", "note": "Bonds cut: 4 W–W and 3 W–N.", "r²SCAN+rVV10": 9.28, "RPBE": 8.16, "rev-vdW-DF2": 9.74}], "agreement": {"margin": 0.03, "all methods": {"on_each_member's_sign": {"agree": 6, "disagree": 0}, "on_each_pair's_order": {"agree": 12, "disagree": 1, "too_close_to_tell": 2}}, "RPBE against r²SCAN+rVV10": {"on_each_member's_sign": {"agree": 6, "disagree": 0}, "on_each_pair's_order": {"agree": 13, "disagree": 1, "too_close_to_tell": 1}, "mean_difference": -0.947, "mean_absolute_difference_as_percent_of_the_mean_size": 10.2, "mean_absolute_difference_in_changes_between_members_as_percent_of_their_mean_size": 24.0}, "rev-vdW-DF2 against r²SCAN+rVV10": {"on_each_member's_sign": {"agree": 6, "disagree": 0}, "on_each_pair's_order": {"agree": 13, "disagree": 0, "too_close_to_tell": 2}, "mean_difference": 0.29, "mean_absolute_difference_as_percent_of_the_mean_size": 3.1, "mean_absolute_difference_in_changes_between_members_as_percent_of_their_mean_size": 21.2}}}]}